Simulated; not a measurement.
{"material": "amorphous SiO₂/largely crystalline HfO₂ with an oxide layer of 50% La and 50% Na", "family": "dipole layers between amorphous silica and largely crystalline hafnia", "design": {"dopant": "Na", "codopant": "La", "share": 50}, "added_cations_1e14_per_cm2": {"La": 3.63, "Na": 3.63}, "method": "Learned potentials made this structure. NEP89 quenched the two films, and PET-MAD relaxed them, and then, with every mass set to 25 u, melted the middle of the stack at 5000 K, held it at 3200 K for 4.5 ps, cooled it to 1400 K in 9 ps and then to 100 K, and relaxed it. r²SCAN at 500 eV (PAW, Γ point, dipole correction) then relaxed it for up to 12 steps, towards 0.12 eV/Å. Atoms tagged 0 stayed where the potentials put them, and those tagged 2 moved as one body. The undoped stacks' and crystalline oxides' values were calculated beforehand in the DFT code, with the same PAW files. A threshold shift is the vacuum step of a blank, which is the same stack with a layer of HfO₂, less this stack's.", "check_against_measurements": "This method missed its check: for six elements, differences between mean shifts were 0.32 V off, where 0.25 was allowed and predicting no change gives 0.44. That supports a large change's direction, and not its size. The other quantities are unchecked. No measured shift was compared for Na.", "limits": "There is no silicon channel, gate metal or fixed charge, and the layer was put at the interface by hand. The potentials have no explicit long-range electrostatics. PET-MAD's energies favour large dipoles more than r²SCAN's do, so it probably exaggerates differences between layers. The slab's free faces can set its gap. The melt's height is fixed by an assumed volume for each oxide, which the added thickness mostly repeats.", "note": "This is one small glass. Its step scatters from glass to glass by 0.6 to 1.2 V, depending on the layer, so only the mean of many is a prediction. A state's shares are as the DFT code divides it among the atoms, and another division would give other shares.", "zero_of_the_shifts": "The blank only adds HfO₂ to HfO₂, which should shift nothing, yet its vacuum step lies 0.26 ± 0.05 V from that of the stack with no layer, for an unknown cause. So the zero of these shifts is unsure by about that much, and those from the blank were mostly more negative than the measured ones.", "threshold_shift_of_all_cells_V": {"mean": -1.167, "standard_error": 0.083, "cells": 125, "mean_from_the_stack_with_no_layer": -0.897}, "r2SCAN": {"vacuum_step_hafnia_less_silica_eV": -0.073, "slab_gap_eV": 3.821, "highest_filled_state_shares": {"O": 0.9, "Si": 0.0, "Hf": 0.04, "Na": 0.01, "La": 0.05}, "lowest_empty_state_shares": {"O": 0.67, "Si": 0.26, "Hf": 0.0, "Na": 0.06, "La": 0.0}, "threshold_shift_V": -1.52, "largest_force_left_eV_per_angstrom": 0.066, "dopants": {"La": {"effective_coordination_number": 4.91, "oxygen_bond_angstrom": 2.428, "share_of_its_oxygens_on_Si": 0.27, "share_of_its_oxygens_on_Hf": 0.82}, "Na": {"effective_coordination_number": 4.83, "oxygen_bond_angstrom": 2.394, "share_of_its_oxygens_on_Si": 0.52, "share_of_its_oxygens_on_Hf": 0.62}}, "Si_O_Si_bridges": 44, "oxygens_on_one_Si": 9, "O_O_bonds": 0}, "structure_from_the_learned_potentials": {"cell_angstrom": [10.5, 10.5, 29.0], "elements": "O O O Si O O Si O O Si Si Si O O Si Si O Si O Si O Si Si Si O O Si O Si O O O Si Si O O Si O O Si O O Si O O O O O O O O O O Si O Si Si O O Si O O O O O O O O Si O O O O O O O Hf Hf Hf Hf Hf Hf O Hf O Hf O O O O Hf O Hf O O O Hf O O Hf O O O O O O Hf Hf O O O O Hf Hf O O O O O O O O O O Hf O O O O O Hf Hf Hf Hf O Hf O Hf O O O O O Hf O O O Na Na La La O Na O La O O La Na O", "tags": "1001000010000011101111011111001000101000010000101111001100011000011101012112222121111112122211222211221111112121212121112122212122112222121212211111111111111111", "positions_angstrom": [[2.338, 8.024, 13.964], [1.394, 6.51, 7.581], [8.62, 4.161, 5.324], [0.698, 6.851, 11.298], [8.257, 10.079, 8.864], [5.277, 7.773, 5.796], [3.845, 8.242, 6.364], [9.301, 0.424, 6.762], [5.102, 8.407, 10.244], [4.896, 7.31, 9.074], [1.675, 0.043, 8.95], [8.517, 4.153, 8.452], [9.757, 8.275, 7.495], [2.667, 0.768, 7.913], [7.534, 0.828, 9.848], [7.73, 3.297, 11.18], [6.158, 3.485, 11.442], [6.628, 7.547, 6.65], [4.433, 5.972, 9.814], [2.694, 0.486, 11.913], [4.36, 2.184, 10.261], [1.034, 8.937, 13.461], [4.367, 3.67, 6.367], [5.469, 9.459, 11.434], [10.306, 9.076, 14.438], [10.397, 5.721, 12.193], [9.006, 5.28, 13.036], [0.579, 8.272, 12.02], [2.022, 5.938, 6.199], [6.277, 7.185, 8.217], [6.484, 10.478, 10.718], [3.202, 4.806, 6.232], [3.911, 0.792, 6.902], [8.727, 9.536, 7.413], [6.735, 2.126, 9.221], [3.847, 7.892, 7.968], [2.567, 6.722, 14.946], [3.892, 2.138, 5.944], [4.679, 3.568, 7.956], [0.535, 7.675, 8.302], [0.061, 2.708, 6.493], [8.623, 3.823, 12.434], [7.195, 4.681, 5.994], [7.486, 8.92, 6.582], [1.434, 8.998, 8.546], [0.747, 5.16, 5.482], [3.814, 7.136, 16.002], [3.81, 9.864, 6.121], [0.036, 7.058, 9.778], [8.35, 1.758, 10.949], [6.141, 8.835, 12.747], [2.862, 2.043, 12.16], [7.202, 4.192, 7.532], [10.064, 4.243, 6.144], [7.583, 5.698, 17.174], [3.767, 5.826, 11.319], [5.148, 2.332, 8.885], [7.341, 6.294, 5.933], [0.371, 0.977, 8.748], [4.522, 2.865, 11.813], [2.115, 0.062, 10.472], [2.702, 7.331, 5.609], [9.688, 4.899, 7.595], [8.979, 2.593, 8.569], [5.714, 4.137, 5.516], [2.223, 6.349, 11.169], [3.679, 4.286, 11.698], [8.189, 4.498, 9.997], [9.943, 1.676, 7.617], [4.63, 6.614, 12.405], [5.21, 1.019, 7.898], [4.94, 2.474, 13.356], [10.031, 0.898, 23.676], [6.57, 4.964, 19.989], [9.965, 9.778, 19.9], [1.281, 3.291, 21.66], [3.034, 4.708, 22.141], [1.281, 2.046, 23.248], [8.287, 7.29, 23.251], [1.294, 8.764, 19.412], [6.533, 4.709, 22.141], [8.308, 5.314, 19.056], [1.333, 1.941, 18.853], [8.178, 8.912, 18.985], [4.608, 5.284, 17.737], [5.863, 6.658, 16.721], [7.896, 6.396, 12.588], [8.293, 8.54, 21.669], [8.789, 7.11, 19.386], [1.283, 5.819, 21.861], [10.034, 9.954, 22.154], [1.285, 8.54, 21.668], [1.28, 3.832, 19.279], [0.956, 6.946, 18.762], [10.037, 8.586, 23.63], [3.033, 8.588, 23.624], [8.282, 2.043, 23.246], [3.031, 3.341, 23.616], [4.152, 10.206, 12.07], [6.208, 6.868, 13.567], [10.032, 3.339, 23.621], [4.782, 0.57, 21.857], [2.987, 10.024, 20.038], [1.388, 6.733, 16.04], [1.873, 4.479, 17.575], [6.167, 7.944, 18.287], [4.781, 8.955, 19.427], [2.525, 6.354, 17.678], [4.784, 5.823, 21.853], [3.359, 7.629, 19.046], [6.53, 3.34, 23.612], [8.811, 8.766, 17.166], [3.031, 9.956, 22.15], [6.002, 1.307, 17.585], [3.038, 6.146, 23.669], [4.126, 2.312, 18.321], [8.285, 0.566, 21.862], [9.979, 4.437, 20.015], [6.267, 3.033, 16.496], [6.254, 8.015, 15.226], [3.032, 0.9, 23.672], [1.568, 9.715, 17.704], [1.28, 0.568, 21.863], [4.78, 3.296, 21.658], [6.532, 9.957, 22.15], [7.833, 0.532, 17.987], [6.534, 6.146, 23.668], [6.548, 9.844, 20.054], [8.288, 3.291, 21.66], [8.285, 5.819, 21.857], [8.118, 3.784, 16.025], [4.973, 3.938, 19.208], [4.781, 2.046, 23.242], [4.786, 7.292, 23.247], [10.033, 6.144, 23.674], [10.034, 4.706, 22.146], [6.247, 0.415, 15.714], [1.284, 7.291, 23.252], [6.505, 2.473, 19.229], [6.535, 8.588, 23.621], [3.096, 4.372, 20.028], [4.784, 8.545, 21.665], [6.53, 0.9, 23.67], [2.713, 0.817, 17.69], [5.949, 5.402, 14.935], [3.243, 1.21, 15.845], [1.763, 10.358, 13.086], [3.209, 1.803, 20.468], [8.067, 6.888, 10.299], [4.284, 3.542, 15.201], [8.614, 10.377, 15.625], [9.092, 5.136, 14.633], [1.585, 3.914, 12.719], [2.806, 5.269, 14.316], [8.744, 1.909, 19.547], [8.894, 2.136, 15.461], [8.922, 3.637, 17.861], [4.586, 9.928, 14.81], [9.747, 7.091, 16.057], [4.547, 10.275, 17.86]]}, "structure_after_r2SCAN": {"cell_angstrom": [10.5, 10.5, 29.0], "elements": "O O O Si O O Si O O Si Si Si O O Si Si O Si O Si O Si Si Si O O Si O Si O O O Si Si O O Si O O Si O O Si O O O O O O O O O O Si O Si Si O O Si O O O O O O O O Si O O O O O O O Hf Hf Hf Hf Hf Hf O Hf O Hf O O O O Hf O Hf O O O Hf O O Hf O O O O O O Hf Hf O O O O Hf Hf O O O O O O O O O O Hf O O O O O Hf Hf Hf Hf O Hf O Hf O O O O O Hf O O O Na Na La La O Na O La O O La Na O", "tags": "1001000010000011101111011111001000101000010000101111001100011000011101012112222121111112122211222211221111112121212121112122212122112222121212211111111111111111", "positions_angstrom": [[2.503, 8.008, 13.751], [1.394, 6.51, 7.581], [8.62, 4.161, 5.324], [0.799, 6.819, 11.218], [8.257, 10.079, 8.864], [5.277, 7.773, 5.796], [3.845, 8.242, 6.364], [9.301, 0.424, 6.762], [5.056, 8.423, 10.223], [4.896, 7.31, 9.074], [1.675, 0.043, 8.95], [8.517, 4.153, 8.452], [9.757, 8.275, 7.495], [2.667, 0.768, 7.913], [7.523, 0.837, 9.83], [7.729, 3.307, 11.167], [6.161, 3.506, 11.396], [6.628, 7.547, 6.65], [4.506, 5.931, 9.758], [2.729, 0.489, 11.902], [4.38, 2.156, 10.261], [1.15, 8.881, 13.346], [4.367, 3.67, 6.367], [5.467, 9.465, 11.401], [10.448, 8.914, 14.355], [10.548, 5.638, 12.072], [9.157, 5.275, 12.926], [0.639, 8.246, 11.915], [2.022, 5.938, 6.199], [6.277, 7.185, 8.217], [6.463, 10.486, 10.674], [3.202, 4.806, 6.232], [3.911, 0.792, 6.902], [8.727, 9.536, 7.413], [6.742, 2.132, 9.181], [3.847, 7.892, 7.968], [2.828, 6.766, 14.772], [3.892, 2.138, 5.944], [4.679, 3.568, 7.956], [0.535, 7.675, 8.302], [0.061, 2.708, 6.493], [8.645, 3.828, 12.402], [7.195, 4.681, 5.994], [7.486, 8.92, 6.582], [1.434, 8.998, 8.546], [0.747, 5.16, 5.482], [4.148, 7.23, 15.719], [3.81, 9.864, 6.121], [0.056, 7.018, 9.739], [8.332, 1.758, 10.936], [6.194, 8.827, 12.671], [2.898, 2.041, 12.159], [7.202, 4.192, 7.532], [10.064, 4.243, 6.144], [7.975, 5.764, 16.967], [3.847, 5.802, 11.267], [5.148, 2.332, 8.885], [7.341, 6.294, 5.933], [0.371, 0.977, 8.748], [4.521, 2.87, 11.807], [2.163, 0.07, 10.451], [2.702, 7.331, 5.609], [9.688, 4.899, 7.595], [8.979, 2.593, 8.569], [5.714, 4.137, 5.516], [2.343, 6.418, 11.068], [3.662, 4.267, 11.607], [8.195, 4.507, 9.987], [9.943, 1.676, 7.617], [4.792, 6.542, 12.316], [5.21, 1.019, 7.898], [4.979, 2.529, 13.339], [10.398, 0.994, 23.392], [6.914, 5.06, 19.717], [10.35, 9.822, 19.648], [1.648, 3.388, 21.376], [3.401, 4.805, 21.857], [1.648, 2.142, 22.964], [8.654, 7.387, 22.967], [1.65, 8.655, 19.188], [6.9, 4.806, 21.856], [8.692, 5.398, 18.843], [1.635, 2.045, 18.653], [8.547, 8.97, 18.776], [4.955, 5.317, 17.503], [6.258, 6.672, 16.56], [8.078, 6.424, 12.486], [8.66, 8.636, 21.384], [9.256, 7.18, 19.126], [1.65, 5.915, 21.576], [10.401, 10.051, 21.87], [1.652, 8.637, 21.383], [1.639, 3.973, 18.966], [1.408, 6.74, 18.661], [10.404, 8.683, 23.346], [3.4, 8.685, 23.34], [8.649, 2.14, 22.962], [3.398, 3.438, 23.332], [4.177, 10.21, 12.064], [6.386, 6.87, 13.46], [10.399, 3.436, 23.337], [5.149, 0.667, 21.573], [3.318, 10.115, 19.74], [1.712, 6.798, 15.933], [2.356, 4.424, 17.226], [6.533, 7.926, 18.153], [5.144, 8.982, 19.191], [2.95, 6.334, 17.457], [5.151, 5.919, 21.568], [3.688, 7.699, 18.796], [6.897, 3.436, 23.328], [9.071, 8.782, 16.944], [3.398, 10.053, 21.866], [6.357, 1.285, 17.483], [3.404, 6.242, 23.385], [4.485, 2.256, 18.215], [8.652, 0.663, 21.577], [10.348, 4.511, 19.755], [6.536, 3.075, 16.458], [6.61, 8.036, 15.093], [3.399, 0.997, 23.388], [1.878, 9.659, 17.51], [1.647, 0.665, 21.579], [5.147, 3.393, 21.373], [6.899, 10.054, 21.865], [8.238, 0.576, 17.768], [6.901, 6.243, 23.384], [6.881, 9.969, 19.759], [8.655, 3.388, 21.375], [8.652, 5.916, 21.573], [8.375, 3.804, 15.853], [5.376, 3.926, 18.986], [5.148, 2.143, 22.958], [5.152, 7.389, 22.963], [10.4, 6.241, 23.389], [10.401, 4.803, 21.861], [6.512, 0.49, 15.566], [1.651, 7.388, 22.968], [6.91, 2.509, 19.071], [6.902, 8.685, 23.337], [3.458, 4.464, 19.731], [5.15, 8.641, 21.381], [6.897, 0.996, 23.386], [2.99, 0.784, 17.629], [6.273, 5.397, 14.813], [3.454, 1.217, 15.78], [1.754, 10.361, 13.028], [3.414, 1.942, 20.275], [8.127, 6.919, 10.243], [4.444, 3.544, 15.264], [8.841, 10.385, 15.386], [9.369, 5.153, 14.503], [1.698, 3.901, 12.861], [3.041, 5.284, 14.209], [9.201, 1.964, 19.291], [9.133, 2.174, 15.248], [9.285, 3.703, 17.636], [4.802, 9.903, 14.857], [10.024, 7.091, 15.872], [4.881, 10.228, 17.58]]}, "run_times": ["melt and quench of 2 cells with the learned potential PET-MAD, 64 runs (160 atoms): 2,275 to 6,032 s each on 4 vCPUs (AMD EPYC, Intel Xeon).", "r²SCAN relaxation, 125 runs (160 atoms): 146 to 963 s each on 16 vCPUs (AMD EPYC, Intel Xeon).", "HSE06 single point, 4 runs (160 atoms): 442 to 851 s each on 16 vCPUs (AMD EPYC, Intel Xeon)."]}